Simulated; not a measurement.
{"formula": "CrHfTaO6", "space_group": "P4_2nm", "property": "magnetic ground state among collinear orders", "method": {"name": "r²SCAN+U (U = 1 eV on Cr)", "program": "dft", "known_error": "On oxides and halides with a U in our tests, it told rightly whether a magnet has a net moment or is an antiferromagnet in 158 of 184, missed measured ordered moments by 0.3 μB on average, and gave an order to 10 of 11 that really have none. Its competing phases and elements may have used one too. Put on one zero, their energies agreed within 0.13 meV per atom in nine of ten, but about one magnetic run in fifty ended in another state."}, "notes": ["The moments are spins alone, and a site's is that within a sphere whose radius is about 0.4 of its atom's shortest bond.", "The values with spin–orbit coupling rest on a further run, with no atom moved and the spins started along c. All the others leave it out.", "In our tests on oxides, the gap in r²SCAN with a U missed measured ones by 0.5 eV on average, and was about as often too wide as too narrow."], "caution": "Some of these results are doubtful; see the notes after them.", "structure": {"cell": {"a": 4.713, "c": 9.266}, "sites": [["Cr", "2a", 0, 0, 0], ["Hf", "2a", 0, 0, 0.3308], ["Ta", "2a", 0, 0, 0.6659], ["O", "4c", 0.189, 0.189, 0.8325], ["O", "4c", 0.1984, 0.1984, 0.5078], ["O", "4c", 0.2003, 0.2003, 0.162]], "relaxed_in": "r²SCAN+U (U = 1 eV on Cr)", "starting_structure": "a calculated one from the Alexandria database"}, "values": {"magnetic_order": "antiferromagnetic", "kind_of_order_is_decided_in_this_method": true, "net_moment_μB_per_formula_unit": 0.0, "site_moments_μB": {"Cr": [2.46, -2.46]}, "with_spin_orbit": {"sizes_of_spin_moments_μB": {"Cr": 2.45}}, "without_it_on_the_same_k_points": {"sizes_of_spin_moments_μB": {"Cr": 2.46}}, "list_of_orders": [{"order": "the ground state's order (spins opposed in half of the Cr–Cr pairs at 4.71 Å and half at 5.71 Å)", "energy_meV_per_magnetic_atom": -2.0}, {"order": "spins opposed in none of the Cr–Cr pairs at 4.71 Å and all at 5.71 Å", "energy_meV_per_magnetic_atom": -1.1}, {"order": "spins opposed in all of the Cr–Cr pairs at 4.71 Å and half at 5.71 Å", "energy_meV_per_magnetic_atom": -0.8}, {"order": "spins opposed in none of the Cr–Cr pairs at 4.71 Å and half at 5.71 Å", "energy_meV_per_magnetic_atom": -0.5}, {"order": "parallel spins", "energy_meV_per_magnetic_atom": 0}]}, "ground_state": {"method": "r²SCAN+U", "program": "dft", "energy_above_hull_meV_per_atom": 23}, "notes_on_the_results": {"notes": ["By their coarse meshes of k-points, the list's energies can be several meV off.", "Spins are opposed in half of the Cr–Cr pairs at 4.71 Å and in half at 5.71 Å. The spins form (100) layers 2.4 Å apart, two up and two down.", "This is the lowest state found from eight collinear starts. The list's distances and energies, per Cr, are from rougher runs with fewer k-points, on the structure relaxed from parallel spins. With the full k-points, and relaxed only where that promised a gain, this state lies 2.0 meV per Cr below parallel spins. Relaxing this order promised next to no gain, so its structure is the one to which the parallel start relaxed. The list leaves out the state without moments, which lies at +3197."]}}